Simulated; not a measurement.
{"what": "the Si 2p, Ge 2p and O 1s XPS lines at a defect", "defect": "a vacancy of Si", "place": "1.7 Å into the Si₀.₇₅Ge₀.₂₅ from interface 1, the upper (001) face of Si₀.₇₅Ge₀.₂₅ under SiO₂", "stack": "HfO₂/SiO₂ on Si₀.₇₅Ge₀.₂₅(001)", "model": "The clean cell has 289 atoms and is 10.9 × 10.9 Å in the plane. It repeats 16 Å of Si₀.₇₅Ge₀.₂₅, 6 Å of amorphous SiO₂, 10 Å of amorphous HfO₂ and 6 Å of amorphous SiO₂, with no vacuum. The cell is a periodic stack of 16 Å of Si₀.₇₅Ge₀.₂₅(001), at Si's r²SCAN lattice in the plane, and 10 Å of amorphous HfO₂, of about 9.5 g/cm³, with 6 Å of amorphous SiO₂ between them on each side. The alloy is ordered, and its outermost plane on each face is all Si. The channel's two faces have 24 Si–O and 4 Si–H bonds, and 2 Si–Si between their own atoms. The film has just enough oxygen to close every shell. The learned potentials NEP89 and PET-MAD melted the film and cooled it over about 160 ps, with restraints that kept the faces' chosen bonds, the layers and a small dipole, and kept it from crystallising. It was chosen from several such quenches for a clean gap and a weak field in the channel, in r²SCAN, as HfO₂/SiO₂ on Si(001), whose elements were then changed. r²SCAN made and undid 12 defects in it, to let it settle, and relaxed its atoms and its period. A real interface has many local structures, and this is only one model.", "method": "XPS binding energies by ΔSCF in VASP 6.6.1, with plane waves to 420 eV and PAW potentials, in the screened hybrid HSE06, the meta-GGA r²SCAN and the GGA PBEsol, each self-consistent. A binding energy is the total energy with one core electron taken from one atom, less the ground state's, with the atoms held. The valence electrons relax about the hole. The hole is spherical and has no spin, and the other core electrons are frozen, so there are no multiplets, spin–orbit splittings, satellites or widths. The structures were relaxed beforehand in our DFT code's HSE06. The runs have the one k-point (¼, ¼, ¼). The electron leaves the cell, and the hole's periodic images are removed by this study's own solution of Komsa and Pasquarello's model, with the layers' calculated optical permittivities. That leaves a lone hole at its nearest interface, with the thick layer on each side going on for ever, and with any layer of under 8.5 Å between them as it is. No layer has free carriers. The defect has the lowest form that a search found near its site, from starts that were built by rule or proposed by learned potentials. It's named as it was built, and its bonds show what it became. Only a few of the added and near atoms have a hole. Most near ones were picked for a bond to an added atom or for the largest change of their potential in our DFT code, so they aren't typical. Each charge has the spin that a search for lower electronic states found in our DFT code, and keeps it with the hole. Of the charges that stayed at the defect, those given are up to three that HSE06 has lowest as the Fermi level crosses the gap of Si₀.₇₅Ge₀.₂₅, with the one at its top, and the neutral one of a bare O vacancy. None under −4 was tried, and those over +4 only for some impurities and added protons. The defect's own images are removed by that model too, with static permittivities, and its cell is lined up with the clean stack at the far atoms. The PAW files are Ge_d_GW, H, Hf_sv_GW, O and Si_GW. VASP's warning from BRMIX comes once, as a charged cell's run starts from neutral atoms' densities, and is harmless there. Where mixing didn't settle, a run went on by direct minimisation, and any error from FEXCP is that first try's.", "known_errors": "Against measurements, this study's HSE06 values (r²SCAN's at metals) were off on average by 0.32 eV (28.4%) in 55 shifts of atoms at interfaces or defects (with the right sign in 50 of the 51 of 0.3 eV or more), 0.33 eV (12.1%) in 16 shifts between layers (with the right sign in 16 of the 16 of 0.3 eV or more) and 0.42 eV (42% of a typical shift of 1 eV) in 38 lines counted from another element's or from a metal's Fermi level. Our marks are 25% with nine right signs in ten for each of the first two groups, and 0.5 eV for the third. By those, the first misses. Without GeO₂'s values, whose miss led us to change Ge's PAW file, the first group was 0.29 eV (26.6%) off, and the first misses. 49 more measured values have no calculated one. A measured peak's assignment to a bonding is itself often inferred, and some were measured on another shell, as Ga's and Ge's 3d. Of the shifts in the first two groups, Si's 36 were 0.20 eV (10.8%) off; Ge's 5 were 0.70 eV (39%) off, too small; O's 12 were 0.50 eV (32.1%) off. As a test of the frozen core, HSE06's shifts between gas molecules were set against all-electron ΔSCF in PySCF: Si 2p was, on average over 5 shifts, 0.26 eV (12%) too large; Ge 2p was, on average over 4 shifts, 0.04 eV (1%) too large; O 1s was, on average over 15 shifts, 0.02 eV (1%) off. In r²SCAN, a cell of twice the area moved six shifts in three clean stacks by up to 0.04 eV (4% of a shift of 1 eV), and a 4 × 4 mesh of k-points by up to 0.01. A shift between two layers includes this model's interface dipole. Its error can only be judged from the band offsets, which have the functional's own error too. In our DFT code's HSE06 its barrier for holes from amorphous HfO₂ into amorphous SiO₂, as a mean over its interfaces, is 0.54 eV (53%) under the median of 2 laboratories' measurements. Over this study's defects the size checks average 0.02, 0.03 and 0.07 eV at charges 0, ±1 and ±2 (about 9, 3 and 6% of the initial-state changes), though far-reaching forms have none. At ±3 and ±4, where few have one, the correction for the defect's images averages 0.4 eV (25%). No higher charge has one, so those are the least sure. ", "notes": ["With the defect in charge 0, O99 lies 2.4 Å from its own site in the clean stack.", "With the defect in charge −1, O99 lies 2.4 Å from its own site in the clean stack.", "With the defect in charge −2, O99 lies 2.4 Å from its own site in the clean stack.", "In HSE06 and r²SCAN the hole on Si77 in charge −1 moves the unpaired electrons among the defect's atoms, which is counted in its screening, though sudden photoemission need not do that.", "The Fermi levels given are this cell's. With the changes of HSE06's energies in a cell of twice the area, another charge is the lowest over 23% of the gap, and charge −2 is never the lowest.", "An unpaired electron splits the lines of the atoms that it lies on, and the values are of the mean.", "A hole and its periodic images can pull an empty level under the filled ones, and the lowest state then has electrons in that level, which sudden photoemission need not put there. Where that happened or was likely, or the run didn't settle, the value is instead that of the state which direct minimisation reaches from the ground state's orbitals, with no empty bands, of which VASP warns. That is so in r²SCAN and PBEsol for O212 in the clean stack, O247 in the clean stack, O142 in the clean stack and O99 in charge 0.", "No value is given where it wasn't run, as r²SCAN's hole had drawn electrons into an empty level. That is so in HSE06 for Si77 in charge 0 and Ge80 in charge 0.", "No value is given where the hole pulls an empty level under the filled ones, and draws electrons into it, which sudden photoemission need not do. That is so in r²SCAN and PBEsol for Si77 in charge 0 and Ge80 in charge 0, and in PBEsol for Si77 in charge −1.", "No value is given where the ground state's electrons don't lie as in the state that was relaxed. That is so in PBEsol for Si77 in charge −2, Ge80 in charge −2 and O99 in charge −2."], "conventions": "A shift is positive where the binding energy is higher, and counts from a layer's mean line in the clean stack: Si 2p and Ge 2p from that of the Si₀.₇₅Ge₀.₂₅ and O 1s from that of the amorphous SiO₂ between interfaces 1 and 2. A mean line is that of the layer's regular inner atoms, with their mean initial state and the mean screening of up to three of them. A shift's initial-state part is that of the core's Kohn–Sham level in the ground state, and its final-state part is the rest, which comes from how the hole is screened. Each binding energy is calculated as a difference from the same line in a gas, and put on an absolute scale by the measured Si 2p at 107.3 eV in SiH₄ (as given in Ozaki, arXiv:1607.05544, 2016) and O 1s at 539.9 eV in H₂O (as given in Huang, J. Chem. Theory Comput., 20, 7990, 2024). A shift uses no measured value. The valence edge of Si₀.₇₅Ge₀.₂₅ is its bulk's, at the layer's middle in the clean stack, in each functional's own bands, and a crystal's includes spin–orbit coupling. Its distance from this cell's last filled level is our DFT code's, with r²SCAN's for PBEsol. A measurement from the Fermi level is higher by that level's height over the edge. An IAO charge is an atom's charge in our DFT code's intrinsic atomic orbitals, in HSE06, without the hole. Atoms keep their numbers in the clean stack. A depth counts from the plane that divides two layers, which an interface's own atoms can lie on either side of. Interface 1 is the upper (001) face of Si₀.₇₅Ge₀.₂₅ under SiO₂. Interface 2 is the first interface of SiO₂ with HfO₂. Interface 3 is the second interface of SiO₂ with HfO₂. Interface 4 is the lower (001) face of Si₀.₇₅Ge₀.₂₅ under SiO₂. Added atoms follow the last. A change is an atom's binding energy with the defect, less its own in the clean stack. Places in Å count from the defect's centre, with z across the layers. In the model of the images the defect is three Gaussian charges of either sign, at that centre and 4 Å above and below it, which add up to its own and are fitted to the far atoms' levels. A size check is what a cell of twice the area, relaxed again, would add to a line's initial-state part, going by the potential at that atom in our DFT code's HSE06. The values don't include it.", "mean_lines_of_the_clean_stack": [{"line": "Si 2p", "layer": "Si₀.₇₅Ge₀.₂₅", "inner_atoms": 48, "of_which_a_hole_counts_in_the_mean": 1, "shift_eV": "the zero", "Si 2p binding energy from the valence edge of Si₀.₇₅Ge₀.₂₅, eV": {"HSE06": 99.41, "r²SCAN": 99.54, "PBEsol": 99.83}, "standard_deviation_of_their_initial_state_shifts_in_PBEsol_eV": 0.08, "slope_of_the_layer's_initial_state_shifts_along_z_in_PBEsol_eV_per_nm": 0.04, "part of the line that is screening by the other layers, in the continuum model, eV": 0.02}, {"line": "Ge 2p", "layer": "Si₀.₇₅Ge₀.₂₅", "inner_atoms": 16, "of_which_a_hole_counts_in_the_mean": 1, "shift_eV": "the zero", "Ge 2p binding energy from the valence edge of Si₀.₇₅Ge₀.₂₅, less that of gaseous GeH₄ from the vacuum, eV": {"HSE06": -7.98, "r²SCAN": -7.84, "PBEsol": -7.61}, "standard_deviation_of_their_initial_state_shifts_in_PBEsol_eV": 0.04, "slope_of_the_layer's_initial_state_shifts_along_z_in_PBEsol_eV_per_nm": 0.04, "part of the line that is screening by the other layers, in the continuum model, eV": 0.02}, {"line": "Si 2p", "layer": "amorphous SiO₂ between interfaces 1 and 2", "inner_atoms": 9, "of_which_a_hole_counts_in_the_mean": 3, "shift_eV": {"HSE06": 3.74, "r²SCAN": 3.82, "PBEsol": 3.44}, "Si 2p binding energy from the valence edge of Si₀.₇₅Ge₀.₂₅, eV": {"HSE06": 103.14, "r²SCAN": 103.36, "PBEsol": 103.27}, "standard_deviation_of_their_initial_state_shifts_in_PBEsol_eV": 0.21, "slope_of_the_layer's_initial_state_shifts_along_z_in_PBEsol_eV_per_nm": -0.34, "part of the line that is screening by the other layers, in the continuum model, eV": -0.55}, {"line": "O 1s", "layer": "amorphous SiO₂ between interfaces 1 and 2", "inner_atoms": 14, "of_which_a_hole_counts_in_the_mean": 3, "shift_eV": "the zero", "O 1s binding energy from the valence edge of Si₀.₇₅Ge₀.₂₅, eV": {"HSE06": 532.23, "r²SCAN": 532.53, "PBEsol": 532.67}, "standard_deviation_of_their_initial_state_shifts_in_PBEsol_eV": 0.16, "slope_of_the_layer's_initial_state_shifts_along_z_in_PBEsol_eV_per_nm": -0.34, "part of the line that is screening by the other layers, in the continuum model, eV": -0.55}, {"line": "O 1s", "layer": "amorphous HfO₂", "inner_atoms": 27, "of_which_a_hole_counts_in_the_mean": 3, "shift_eV": {"HSE06": -1.34, "r²SCAN": -1.39, "PBEsol": -1.31}, "O 1s binding energy from the valence edge of Si₀.₇₅Ge₀.₂₅, eV": {"HSE06": 530.89, "r²SCAN": 531.14, "PBEsol": 531.36}, "standard_deviation_of_their_initial_state_shifts_in_PBEsol_eV": 0.23, "slope_of_the_layer's_initial_state_shifts_along_z_in_PBEsol_eV_per_nm": 0.02, "part of the line that is screening by the other layers, in the continuum model, eV": 0.01}, {"line": "Si 2p", "layer": "amorphous SiO₂ between interfaces 3 and 4", "inner_atoms": 8, "of_which_a_hole_counts_in_the_mean": 3, "shift_eV": {"HSE06": 3.93, "r²SCAN": 4.02, "PBEsol": 3.61}, "Si 2p binding energy from the valence edge of Si₀.₇₅Ge₀.₂₅, eV": {"HSE06": 103.34, "r²SCAN": 103.55, "PBEsol": 103.44}, "standard_deviation_of_their_initial_state_shifts_in_PBEsol_eV": 0.53, "slope_of_the_layer's_initial_state_shifts_along_z_in_PBEsol_eV_per_nm": -0.11, "part of the line that is screening by the other layers, in the continuum model, eV": -0.56}, {"line": "O 1s", "layer": "amorphous SiO₂ between interfaces 3 and 4", "inner_atoms": 16, "of_which_a_hole_counts_in_the_mean": 3, "shift_eV": {"HSE06": 0.05, "r²SCAN": 0.04, "PBEsol": 0.03}, "O 1s binding energy from the valence edge of Si₀.₇₅Ge₀.₂₅, eV": {"HSE06": 532.28, "r²SCAN": 532.57, "PBEsol": 532.7}, "standard_deviation_of_their_initial_state_shifts_in_PBEsol_eV": 0.33, "slope_of_the_layer's_initial_state_shifts_along_z_in_PBEsol_eV_per_nm": -0.11, "part of the line that is screening by the other layers, in the continuum model, eV": -0.55}], "the_same_atoms_in_the_clean_stack": [{"atom": "Si77", "place": "3.1 Å into the Si₀.₇₅Ge₀.₂₅ from interface 1", "bonds_angstrom": {"Si82": 2.36, "Si85": 2.361, "Si69": 2.363, "Si66": 2.388}, "iao_charge": 0.01, "Si 2p shift, eV": {"HSE06": 0.22, "r²SCAN": 0.2, "PBEsol": 0.18}, "parts_of_PBEsol's_shift_eV": {"initial_state": 0.11, "final_state": 0.07}}, {"atom": "Ge80", "place": "3.2 Å into the Si₀.₇₅Ge₀.₂₅ from interface 1", "bonds_angstrom": {"Si71": 2.371, "Si70": 2.389, "Si88": 2.405, "Si85": 2.419}, "iao_charge": -0.09, "Ge 2p shift, eV": {"HSE06": 0.07, "r²SCAN": 0.07, "PBEsol": 0.06}, "parts_of_PBEsol's_shift_eV": {"initial_state": 0.03, "final_state": 0.03}}, {"atom": "O99", "place": "at interface 1", "bonds_angstrom": {"Si96": 1.627, "Si95": 1.632}, "bond_angles_degrees": [155], "iao_charge": -0.9, "O 1s shift, eV": {"HSE06": -1.0, "r²SCAN": -0.98, "PBEsol": -0.96}, "parts_of_PBEsol's_shift_eV": {"initial_state": 0.02, "final_state": -0.98}}], "with_the_defect": [{"charge": "0", "net_spin_moment_mu_B": 0, "Fermi levels at which our DFT code's HSE06 has it lowest of the charges that stayed at the defect, in eV over the valence edge of Si₀.₇₅Ge₀.₂₅ where that layer comes nearest, in a gap of 0.91 eV": [0.0, 0.39], "place": "1.7 Å into the Si₀.₇₅Ge₀.₂₅ from interface 1", "new_bonds_angstrom": {"Si94–O99": 1.68, "Si95–Si96": 2.45}, "broken_bonds_angstrom": {"Si96–O99": 3.31}, "atoms_with_a_hole": [{"atom": "Si77", "which": "2.2 Å from the defect's centre", "place": "3.2 Å into the Si₀.₇₅Ge₀.₂₅ from interface 1", "bonds_angstrom": {"Si69": 2.344, "Si66": 2.369, "Si82": 2.506}, "bond_angles_degrees": [100, 103, 112], "iao_charge": 0.01, "size_check_eV": -0.01}, {"atom": "Ge80", "which": "2.2 Å from the defect's centre", "place": "3.3 Å into the Si₀.₇₅Ge₀.₂₅ from interface 1", "bonds_angstrom": {"Si71": 2.373, "Si70": 2.376, "Si88": 2.548}, "bond_angles_degrees": [99, 101, 110], "iao_charge": -0.08, "size_check_eV": -0.01}, {"atom": "O99", "which": "1.2 Å from the defect's centre", "place": "0.5 Å into the Si₀.₇₅Ge₀.₂₅ from interface 1", "bonds_angstrom": {"Si94": 1.675, "Si95": 1.679}, "bond_angles_degrees": [158], "iao_charge": -0.89, "O 1s shift, eV": {"HSE06": -1.01, "r²SCAN": -1.03, "PBEsol": -1.04}, "parts_of_PBEsol's_shift_eV": {"initial_state": 0.19, "final_state": -1.23}, "change_eV": {"HSE06": -0.01, "r²SCAN": -0.05, "PBEsol": -0.09}, "parts_of_PBEsol's_change_eV": {"initial_state": 0.16, "final_state": -0.25}, "size_check_eV": 0.01}], "near_atoms_angstrom": {"O99": [0.23, 0.28, 1.17], "Si94": [1.5, -0.81, 1.3], "Ge80": [1.04, 1.05, -1.64], "Si77": [-1.11, -1.14, -1.56], "Si95": [-0.64, 1.7, 1.42], "O97": [2.82, 0.07, 1.7], "O105": [1.1, -1.78, 2.54], "O106": [-1.47, 1.5, 2.82], "Si88": [2.48, 2.59, -0.21], "Si86": [2.6, -2.57, -0.04], "Si82": [-2.56, -2.61, -0.14], "Si84": [-2.57, 2.7, 0.09], "Si96": [1.04, 3.48, 1.45], "Si66": [-2.69, 0.05, -2.85], "Si69": [0.02, -2.77, -2.8], "Si71": [-0.08, 2.69, -2.94], "Si70": [2.68, -0.04, -2.96]}, "PBEsol's initial-state changes of the near atoms' lines, with no hole, eV": {"O99 1s": 0.16, "Si94 2p": 0.61, "Ge80 2p": 0.09, "Si77 2p": 0.32, "Si95 2p": 0.47, "O97 1s": -0.06, "O105 1s": -0.07, "O106 1s": 0.12, "Si88 2p": 0.14, "Si86 2p": 0.4, "Si82 2p": 0.23, "Si84 2p": 0.33, "Si96 2p": -0.34, "Si66 2p": -0.1, "Si69 2p": -0.09, "Si71 2p": -0.07, "Si70 2p": -0.12}}, {"charge": "−1", "net_spin_moment_mu_B": 1, "hirshfeld_spins_in_dft's_HSE06": {"Si77": 0.32, "Ge80": 0.14}, "Fermi levels at which our DFT code's HSE06 has it lowest of the charges that stayed at the defect, in eV over the valence edge of Si₀.₇₅Ge₀.₂₅ where that layer comes nearest, in a gap of 0.91 eV": [0.4, 0.89], "place": "1.7 Å into the Si₀.₇₅Ge₀.₂₅ from interface 1", "new_bonds_angstrom": {"Si94–O99": 1.67, "Si95–Si96": 2.46}, "broken_bonds_angstrom": {"Si96–O99": 3.35}, "atoms_with_a_hole": [{"atom": "Si77", "which": "2.3 Å from the defect's centre", "place": "3.1 Å into the Si₀.₇₅Ge₀.₂₅ from interface 1", "bonds_angstrom": {"Si69": 2.339, "Si66": 2.37, "Si82": 2.417}, "bond_angles_degrees": [102, 105, 109], "iao_charge": -0.09, "Si 2p shift, eV": {"HSE06": -0.8, "r²SCAN": -0.8}, "change_eV": {"HSE06": -1.01, "r²SCAN": -0.99}, "size_check_eV": -0.08}, {"atom": "Ge80", "which": "2.2 Å from the defect's centre", "place": "3.2 Å into the Si₀.₇₅Ge₀.₂₅ from interface 1", "bonds_angstrom": {"Si71": 2.375, "Si70": 2.38, "Si88": 2.477}, "bond_angles_degrees": [99, 101, 105], "iao_charge": -0.26, "Ge 2p shift, eV": {"HSE06": -0.99, "r²SCAN": -0.99, "PBEsol": -0.87}, "parts_of_PBEsol's_shift_eV": {"initial_state": -0.71, "final_state": -0.16}, "change_eV": {"HSE06": -1.06, "r²SCAN": -1.06, "PBEsol": -0.94}, "parts_of_PBEsol's_change_eV": {"initial_state": -0.74, "final_state": -0.2}, "size_check_eV": 0.01}, {"atom": "O99", "which": "1.3 Å from the defect's centre", "place": "0.4 Å into the Si₀.₇₅Ge₀.₂₅ from interface 1", "bonds_angstrom": {"Si95": 1.666, "Si94": 1.666}, "bond_angles_degrees": [158], "iao_charge": -0.89, "O 1s shift, eV": {"HSE06": -1.47, "r²SCAN": -1.47, "PBEsol": -1.46}, "parts_of_PBEsol's_shift_eV": {"initial_state": -0.28, "final_state": -1.18}, "change_eV": {"HSE06": -0.47, "r²SCAN": -0.49, "PBEsol": -0.5}, "parts_of_PBEsol's_change_eV": {"initial_state": -0.31, "final_state": -0.19}, "size_check_eV": 0.03}], "near_atoms_angstrom": {"O99": [0.19, 0.25, 1.27], "Si94": [1.48, -0.8, 1.27], "Ge80": [1.09, 1.11, -1.51], "Si77": [-1.21, -1.25, -1.45], "Si95": [-0.63, 1.7, 1.4], "O97": [2.79, 0.1, 1.68], "O105": [1.14, -1.79, 2.53], "O106": [-1.46, 1.55, 2.82], "Si86": [2.58, -2.56, -0.06], "Si88": [2.55, 2.65, -0.23], "Si84": [-2.57, 2.68, 0.08], "Si82": [-2.65, -2.7, -0.16], "Si66": [-2.68, 0.01, -2.82], "Si96": [1.06, 3.48, 1.42], "Si69": [-0.02, -2.77, -2.77], "Si71": [0.0, 2.69, -2.91], "Si70": [2.67, 0.04, -2.93]}, "PBEsol's initial-state changes of the near atoms' lines, with no hole, eV": {"O99 1s": -0.31, "Si94 2p": 0.32, "Ge80 2p": -0.74, "Si77 2p": -0.49, "Si95 2p": 0.15, "O97 1s": -0.38, "O105 1s": -0.34, "O106 1s": -0.16, "Si86 2p": 0.12, "Si88 2p": -0.36, "Si84 2p": 0.05, "Si82 2p": -0.28, "Si66 2p": -0.42, "Si96 2p": -0.63, "Si69 2p": -0.41, "Si71 2p": -0.44, "Si70 2p": -0.48}}, {"charge": "−2", "net_spin_moment_mu_B": 0, "Fermi levels at which our DFT code's HSE06 has it lowest of the charges that stayed at the defect, in eV over the valence edge of Si₀.₇₅Ge₀.₂₅ where that layer comes nearest, in a gap of 0.91 eV": [0.89, 0.91], "place": "1.7 Å into the Si₀.₇₅Ge₀.₂₅ from interface 1", "new_bonds_angstrom": {"Si94–O99": 1.66, "Si95–Si96": 2.46}, "broken_bonds_angstrom": {"Si96–O99": 3.36}, "atoms_with_a_hole": [{"atom": "Si77", "which": "2.1 Å from the defect's centre", "place": "3.0 Å into the Si₀.₇₅Ge₀.₂₅ from interface 1", "bonds_angstrom": {"Si69": 2.348, "Si66": 2.391, "Si82": 2.391}, "bond_angles_degrees": [99, 102, 103], "iao_charge": -0.25, "Si 2p shift, eV": {"HSE06": -1.51, "r²SCAN": -1.52}, "change_eV": {"HSE06": -1.73, "r²SCAN": -1.71}, "size_check_eV": -0.03}, {"atom": "Ge80", "which": "2.1 Å from the defect's centre", "place": "3.1 Å into the Si₀.₇₅Ge₀.₂₅ from interface 1", "bonds_angstrom": {"Si71": 2.385, "Si70": 2.391, "Si88": 2.442}, "bond_angles_degrees": [100, 101, 102], "iao_charge": -0.32, "Ge 2p shift, eV": {"HSE06": -1.51, "r²SCAN": -1.5}, "change_eV": {"HSE06": -1.58, "r²SCAN": -1.57}, "size_check_eV": -0.04}, {"atom": "O99", "which": "1.4 Å from the defect's centre", "place": "0.3 Å into the Si₀.₇₅Ge₀.₂₅ from interface 1", "bonds_angstrom": {"Si95": 1.657, "Si94": 1.662}, "bond_angles_degrees": [157], "iao_charge": -0.89, "O 1s shift, eV": {"HSE06": -1.97, "r²SCAN": -1.97}, "change_eV": {"HSE06": -0.98, "r²SCAN": -0.99}, "size_check_eV": 0.05}], "near_atoms_angstrom": {"O99": [0.18, 0.26, 1.36], "Si94": [1.48, -0.77, 1.24], "Ge80": [1.13, 1.14, -1.4], "Si77": [-1.16, -1.23, -1.3], "Si95": [-0.61, 1.72, 1.38], "O97": [2.79, 0.12, 1.67], "O105": [1.16, -1.78, 2.52], "O106": [-1.45, 1.6, 2.82], "Si86": [2.57, -2.55, -0.08], "Si84": [-2.57, 2.67, 0.06], "Si88": [2.6, 2.7, -0.23], "Si82": [-2.67, -2.73, -0.2], "Si66": [-2.64, -0.06, -2.77], "Si69": [-0.09, -2.75, -2.73], "Si71": [0.03, 2.67, -2.87], "Si96": [1.08, 3.5, 1.4], "Si70": [2.65, 0.07, -2.9]}}], "agreement_of_the_functionals_on_the_changes": {"margin": 0.1, "all methods": {"on_each_atom's_sign": {"agree": 6, "disagree": 0, "too_close_to_tell": 1}, "on_each_pair's_order": {"agree": 18, "disagree": 0, "too_close_to_tell": 3}}, "r²SCAN against HSE06": {"on_each_atom's_sign": {"agree": 6, "disagree": 0, "too_close_to_tell": 1}, "on_each_pair's_order": {"agree": 18, "disagree": 0, "too_close_to_tell": 3}, "mean_difference": -0.00286, "mean_absolute_difference_as_percent_of_the_mean_size": 1.8, "mean_absolute_difference_in_changes_between_atoms_as_percent_of_their_mean_size": 3.8}, "PBEsol against HSE06": {"on_each_atom's_sign": {"agree": 2, "disagree": 0, "too_close_to_tell": 1}, "on_each_pair's_order": {"agree": 3, "disagree": 0}, "mean_difference": 0.00333, "mean_absolute_difference_as_percent_of_the_mean_size": 14.9, "mean_absolute_difference_in_changes_between_atoms_as_percent_of_their_mean_size": 19.0}}, "median minutes for one hole on 32 CPUs, with each functional starting from the last one's orbitals": {"PBEsol": 15.5, "r²SCAN": 12.4, "HSE06": 73.0}, "run_times": ["single points of the ground state in VASP, in PBEsol, then r²SCAN, then HSE06, 4 runs (288 to 289 atoms): 5,088 to 11,392 s each on 32 vCPUs (AMD EPYC, Intel Xeon).", "single points with a core hole in VASP, in PBEsol, then r²SCAN, then HSE06, 27 runs (288 to 289 atoms): 3,864 to 11,900 s each on 32 vCPUs (AMD EPYC, Intel Xeon).", "single points with a core hole and no empty bands in VASP, from PBEsol's ground state, in PBEsol, then r²SCAN, 4 runs (288 to 289 atoms): 1,570 to 3,064 s each on 32 vCPUs (AMD EPYC, Intel Xeon).", "single points with a core hole in VASP, in PBEsol, then r²SCAN, 3 runs (288 atoms): 2,240 to 2,920 s each on 32 vCPUs (AMD EPYC, Intel Xeon)."]}